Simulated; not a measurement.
{"guest": "Nb", "face": "Mo(321)", "about": "Nb in place of Mo, from the face inwards. That bears on whether it gathers at the face of a growing film of Mo, or is buried in it. The face was cut from the crystal with a = 3.15 Å. It has narrow (110) terraces, between close-packed steps.", "method": "Plane-wave PAW DFT in VASP 6.6.1, with its usual datasets at 450 eV. rev-vdW-DF2 made the structures, from the proposals of the learned potential PET-MAD. RPBE, BEEF-vdW and r²SCAN+rVV10 are single points on those, with all lengths scaled to each one's own lattice. The face is an ideal one, in a small cell with no other defect, and energies are electronic unless they say otherwise. The slab is Mo39, 9.9 Å thick with its lowest 12 atoms held, in a cell of 0.56 nm² by 23.6 Å. Its k-mesh is 3×3 for structures and 4×5 shifted for energies, which are extrapolated from a Gaussian smearing of 0.2 eV, and have a dipole correction. The slab's runs have no spin, and each state was tested for a magnet from one start in rev-vdW-DF2. Against rev-vdW-DF2's, lengths are +0.9% in RPBE, +0.6% in BEEF-vdW, +0.0% in r²SCAN+rVV10. The guest is counted from solid Nb, and the atom that it replaces from solid Mo.", "search": "One Mo atom was replaced in each of 4 of its planes. At each site, PET-MAD relaxed 32 starts up to 1.5 Å off the site, and DFT the lowest one or two that stayed within 2.4 Å of it and left the other atoms on theirs. Any structure in which whole planes of the film had slid was set aside, even if lower, since these values are for the unfaulted film. The guest may be lower between the atoms, on top of the face, or where a neighbour has filled the site, none of which is sought here, and nor is any barrier.", "known_errors": ["Our check against measurements, mostly quoted ones, had only lone atoms in pure metals, with no halogen and only two on a lattice site. It added the interstitials' zero-point energies. For the deepest H's energy against the enthalpy of solution in the bulk, in 14 cases (H), rev-vdW-DF2 was off by a mean 0.11 eV (24% of their mean size), and by 21% in the changes between them, which met our mark. The first figure is 42% in RPBE, 52% in BEEF-vdW and 23% in r²SCAN+rVV10. For the face's state against the deepest, beside the enthalpy of segregation, in 15 cases (C, S, Si and H), rev-vdW-DF2 was off by a mean 0.29 eV (23% of their mean size), and by 56% in the changes between them, which missed our mark. The first figure is 25% in RPBE, 25% in BEEF-vdW and 30% in r²SCAN+rVV10. Those on a lattice site were off by 0.70 eV (50%) and 0.75 eV (79%), against measurements that we had marked beforehand as weak.", "In random samples, the differences between a case's states and tops moved by a mean 0.01 eV (1% of their mean size) and at most 0.10 eV, in 174 cases, with two more k-points each way in rev-vdW-DF2. Lone atoms' formation energies then moved by a mean 0.01 eV (1% of their mean size) and at most 0.14 eV, in 171 cases. The Bader charges' grid wasn't tested.", "Our DFT code, a second code with its own datasets, differed on the energies between states and tops by a mean 0.02 eV (1% of their mean size) and at most 0.14 eV, in 122 cases, and in r²SCAN+rVV10 by a mean 0.02 eV (1% of their mean size) and at most 0.15 eV, in 122 cases. It didn't repeat the formation energies.", "On lattice sites, a larger slab moved those differences in rev-vdW-DF2 by a mean 0.11 eV (13% of their mean size) and at most 0.53 eV, in 18 cases, and the formation energies by a mean 0.09 eV (5% of their mean size) and at most 0.59 eV, in 20 cases.", "Between the atoms, a larger slab moved those differences in rev-vdW-DF2 by a mean 0.08 eV (4% of their mean size) and at most 0.37 eV, in 9 cases, and the formation energies by a mean 0.05 eV (4% of their mean size) and at most 0.20 eV, in 9 cases.", "With three times the starts, on the same potential, 1 of 119 states and 1 of 15 tops were new or over 0.05 eV lower."], "sites": [{"site_under_the_outermost_atoms_Å": 0.0, "the_guest_lies": "in the site", "formation_energy_eV": {"rev-vdW-DF2": -0.44, "RPBE": -0.41, "BEEF-vdW": -0.4, "r²SCAN+rVV10": -0.5, "range": "0.10 eV, 23% of their mean size", "signs": "agree"}, "energy_over_that_at_4.0_Å_eV": {"rev-vdW-DF2": -0.08, "RPBE": -0.04, "BEEF-vdW": -0.03, "r²SCAN+rVV10": -0.1, "range": "0.07 eV, of values near zero", "signs": "too near zero to tell"}, "in_rev-vdW-DF2": {"move_off_the_site_Å": 0.12, "height_over_the_clean_face's_outermost_atoms_Å": 0.12, "nearest_neighbours_Å": {"Mo": [2.63, 2.7, 2.73, 2.74, 2.75, 3.09, 3.09, 3.15]}, "bader_charge_e": 0.32, "largest_move_of_a_film_atom_Å": 0.02, "it_and_its_neighbours_Å": "Nb 0.00 0.00 0.12; Mo -0.86 -0.47 -2.33; Mo 0.94 1.97 -1.47; Mo -2.73 -0.02 -0.01; Mo 0.89 -2.44 -0.74; Mo 2.75 -0.02 -0.01; Mo -1.79 1.96 -1.46; Mo 1.86 -0.46 -2.32; Mo -1.83 -2.42 -0.73"}}, {"site_under_the_outermost_atoms_Å": 0.7, "the_guest_lies": "in the site", "formation_energy_eV": {"rev-vdW-DF2": -0.49, "RPBE": -0.47, "BEEF-vdW": -0.47, "r²SCAN+rVV10": -0.56, "range": "0.09 eV, 18% of their mean size", "signs": "agree"}, "energy_over_that_at_4.0_Å_eV": {"rev-vdW-DF2": -0.13, "RPBE": -0.1, "BEEF-vdW": -0.1, "r²SCAN+rVV10": -0.15, "range": "0.05 eV, 42% of their mean size", "signs": "agree"}, "in_rev-vdW-DF2": {"move_off_the_site_Å": 0.13, "height_over_the_clean_face's_outermost_atoms_Å": -0.61, "nearest_neighbours_Å": {"Mo": [2.7, 2.71, 2.73, 2.75, 2.76, 2.8, 3.1, 3.13, 3.14, 3.19]}, "bader_charge_e": 0.47, "largest_move_of_a_film_atom_Å": 0.05, "it_and_its_neighbours_Å": "Nb 0.00 0.00 -0.61; Mo -0.87 2.49 0.01; Mo -0.83 -0.44 -3.15; Mo 0.96 -2.40 -1.48; Mo -2.74 0.03 -0.75; Mo 2.76 0.04 -0.74; Mo 0.98 1.99 -2.32; Mo -1.78 -2.38 -1.47; Mo -1.73 1.98 -2.32; Mo 1.86 2.45 0.00; Mo 1.89 -0.44 -3.14"}}, {"site_under_the_outermost_atoms_Å": 2.3, "the_guest_lies": "in the site", "formation_energy_eV": {"rev-vdW-DF2": -0.38, "RPBE": -0.37, "BEEF-vdW": -0.38, "r²SCAN+rVV10": -0.42, "range": "0.05 eV, 13% of their mean size", "signs": "agree"}, "energy_over_that_at_4.0_Å_eV": {"rev-vdW-DF2": -0.01, "RPBE": -0.01, "BEEF-vdW": -0.01, "r²SCAN+rVV10": -0.01, "range": "0.00 eV, of values near zero", "signs": "too near zero to tell"}, "in_rev-vdW-DF2": {"move_off_the_site_Å": 0.0, "height_over_the_clean_face's_outermost_atoms_Å": -2.32, "nearest_neighbours_Å": {"Mo": [2.59, 2.73, 2.74, 2.74, 2.74, 2.75, 2.75, 2.75, 3.02, 3.08, 3.13, 3.15, 3.15, 3.15]}, "bader_charge_e": 0.65, "largest_move_of_a_film_atom_Å": 0.09, "it_and_its_neighbours_Å": "Nb 0.00 0.00 -2.32; Mo 0.94 0.46 0.05; Mo -0.99 -1.98 -0.72; Mo 0.92 1.95 -4.01; Mo 2.74 0.00 -2.32; Mo 0.92 -2.45 -3.15; Mo -0.95 2.42 -1.44; Mo -0.93 -0.49 -4.86; Mo -2.75 0.00 -2.31; Mo -1.87 0.44 0.01; Mo 1.75 -1.96 -0.73; Mo 1.80 2.41 -1.44; Mo -1.81 -2.44 -3.14; Mo -1.82 1.95 -4.00; Mo 1.81 -0.49 -4.86"}}, {"site_under_the_outermost_atoms_Å": 4.0, "the_guest_lies": "in the site", "formation_energy_eV": {"rev-vdW-DF2": -0.37, "RPBE": -0.37, "BEEF-vdW": -0.37, "r²SCAN+rVV10": -0.41, "range": "0.04 eV, 11% of their mean size", "signs": "agree"}, "in_rev-vdW-DF2": {"move_off_the_site_Å": 0.01, "height_over_the_clean_face's_outermost_atoms_Å": -4.0, "nearest_neighbours_Å": {"Mo": [2.73, 2.74, 2.74, 2.74, 2.74, 2.75, 2.77, 2.79, 3.15, 3.16, 3.17, 3.17, 3.18, 3.19]}, "bader_charge_e": 0.56, "largest_move_of_a_film_atom_Å": 0.04, "it_and_its_neighbours_Å": "Nb 0.00 0.00 -4.00; Mo 0.88 1.94 -5.70; Mo -0.91 2.44 -3.14; Mo -2.74 0.00 -4.00; Mo 0.90 -2.45 -4.86; Mo -0.91 -1.96 -2.30; Mo 2.75 0.00 -3.99; Mo 0.88 0.48 -1.42; Mo -0.95 -0.49 -6.58; Mo 1.83 2.43 -3.14; Mo 1.82 -1.95 -2.31; Mo -1.84 -2.43 -4.85; Mo 1.78 -0.49 -6.57; Mo -1.86 1.94 -5.70; Mo -1.85 0.48 -1.44"}}], "run_times": ["rev-vdW-DF2 single points on a crystal at several volumes in VASP, 2 runs (1 atoms): 353 to 382 s each on 16 vCPUs (AMD EPYC).", "RPBE single points on a crystal at several volumes in VASP, 2 runs (1 atoms): 25 s each on 16 vCPUs (AMD EPYC, Intel Xeon).", "BEEF-vdW single points on a crystal at several volumes in VASP, 2 runs (1 atoms): 380 to 420 s each on 16 vCPUs (AMD EPYC).", "r²SCAN+rVV10 single points on a crystal at several volumes in VASP, 2 runs (1 atoms): 94 to 96 s each on 16 vCPUs (AMD EPYC).", "a search with the learned potential PET-MAD, 5 runs (39 atoms): 26 to 47 s each on 16 vCPUs (AMD EPYC, Intel Xeon).", "rev-vdW-DF2 relaxation of a slab in VASP, with the learned potential PET-MAD choosing the steps, 6 runs (39 atoms): 684 to 1,145 s each on 16 vCPUs (AMD EPYC, Intel Xeon).", "rev-vdW-DF2 single point on a slab in VASP, with Bader's charges by critic2, 5 runs (39 atoms): 517 to 926 s each on 16 vCPUs (AMD EPYC, Intel Xeon).", "RPBE, BEEF-vdW and r²SCAN+rVV10 single points on a slab in VASP, 5 runs (39 atoms): 2,206 to 3,189 s each on 16 vCPUs (AMD EPYC, Intel Xeon).", "rev-vdW-DF2 test for spin in VASP, 5 runs (39 atoms): 1,044 to 11,364 s each on 16 vCPUs (AMD EPYC, Intel Xeon)."]}